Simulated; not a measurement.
{"formula": "Ga4GeS7", "space_group": "Pc", "property": "electric field gradients and quadrupole couplings", "method": {"name": "r²SCAN", "program": "dft", "known_error": "In our tests on 74 crystals, 83 quadrupole couplings of various elements lay typically 10% from the measured ones, and within 25% four times in five, though small ones can be far off."}, "notes": ["The gradients are for atoms at rest. Vzz is the tensor's principal value of largest size. A coupling is the size of eQVzz/h, for the isotope's tabulated quadrupole moment Q (Stone, IAEA, INDC(NDS)-0833, 2021). A site's number counts its element's sites in the structure's order.", "The remaining notes are on the crystal's structure and ground state.", "The gap in r²SCAN is typically 20 to 30% too narrow, by our tests."], "values": {"sites": {"Ga1": {"Vzz_1e21_V_per_m2": -4.33, "asymmetry": 0.53, "Vzz_axis": "towards a neighbouring S", "isotope": "69Ga", "quadrupole_coupling_size_MHz": 17.9, "highest_NQR_line_MHz": 9.37}, "Ga2": {"Vzz_1e21_V_per_m2": -5.97, "asymmetry": 0.27, "Vzz_axis": "at 13° to its shortest bond (to S)", "isotope": "69Ga", "quadrupole_coupling_size_MHz": 24.7, "highest_NQR_line_MHz": 12.5}, "Ga3": {"Vzz_1e21_V_per_m2": -5.04, "asymmetry": 0.58, "Vzz_axis": "towards a neighbouring S", "isotope": "69Ga", "quadrupole_coupling_size_MHz": 20.8, "highest_NQR_line_MHz": 11.0}, "Ga4": {"Vzz_1e21_V_per_m2": -4.45, "asymmetry": 0.47, "Vzz_axis": "towards a neighbouring S", "isotope": "69Ga", "quadrupole_coupling_size_MHz": 18.4, "highest_NQR_line_MHz": 9.53}, "Ge": {"Vzz_1e21_V_per_m2": -8.67, "asymmetry": 0.6, "isotope": "73Ge", "quadrupole_coupling_size_MHz": 41.1, "highest_NQR_line_MHz": 6.65}, "S1": {"Vzz_1e21_V_per_m2": -7.42, "asymmetry": 0.11, "isotope": "33S", "quadrupole_coupling_size_MHz": 12.5, "highest_NQR_line_MHz": 6.24}, "S2": {"Vzz_1e21_V_per_m2": -8.96, "asymmetry": 0.13, "isotope": "33S", "quadrupole_coupling_size_MHz": 15.0, "highest_NQR_line_MHz": 7.54}, "S3": {"Vzz_1e21_V_per_m2": -13.1, "asymmetry": 0.72, "isotope": "33S", "quadrupole_coupling_size_MHz": 22.0, "highest_NQR_line_MHz": 11.9}, "S4": {"Vzz_1e21_V_per_m2": -10.3, "asymmetry": 0.06, "isotope": "33S", "quadrupole_coupling_size_MHz": 17.2, "highest_NQR_line_MHz": 8.61}, "S5": {"Vzz_1e21_V_per_m2": -7.41, "asymmetry": 0.07, "isotope": "33S", "quadrupole_coupling_size_MHz": 12.4, "highest_NQR_line_MHz": 6.22}, "S6": {"Vzz_1e21_V_per_m2": -11.7, "asymmetry": 0.68, "isotope": "33S", "quadrupole_coupling_size_MHz": 19.7, "highest_NQR_line_MHz": 10.6}, "S7": {"Vzz_1e21_V_per_m2": -11.6, "asymmetry": 0.23, "isotope": "33S", "quadrupole_coupling_size_MHz": 19.4, "highest_NQR_line_MHz": 9.78}}}, "structure": {"cell": {"a": 7.221, "b": 6.451, "c": 12.467, "beta": 107.14}, "sites": [["Ga", "2a", 0, 0.0748, 0], ["Ga", "2a", 0.2566, 0.4228, 0.5094], ["Ga", "2a", 0.3794, 0.2497, 0.2459], ["Ga", "2a", 0.5153, 0.0823, 0.0035], ["Ge", "2a", 0.8726, 0.3213, 0.223], ["S", "2a", 0.0976, 0.0572, 0.1937], ["S", "2a", 0.2206, 0.2492, 0.9305], ["S", "2a", 0.3569, 0.4192, 0.6951], ["S", "2a", 0.4866, 0.2566, 0.4415], ["S", "2a", 0.6151, 0.0608, 0.1971], ["S", "2a", 0.7324, 0.2665, 0.95], ["S", "2a", 0.9668, 0.2579, 0.4321]], "relaxed_in": "r²SCAN", "starting_structure": "a guess, made by putting other elements into another crystal's structure, and relaxing or resizing it with learned potentials"}, "ground_state": {"method": "r²SCAN", "program": "dft", "energy_above_hull_meV_per_atom": 7, "magnetic_order": "none"}, "notes_on_the_results": {"notes": ["By Löwdin's projections, Ga2's p orbital along the axis of Vzz holds 0.59 electrons, and the two across it 0.54 each on average; Ga3's p orbital along the axis of Vzz holds 0.58 electrons, and the two across it 0.55 each on average; Ga4's p orbital along the axis of Vzz holds 0.57 electrons, and the two across it 0.55 each on average. These counts move charge from anions to cations, so they compare only between sites with like neighbours, and to about 0.03 electron. In our tests an imbalance of under 0.2 electron followed the gradient poorly."]}, "run_times": {"this_property": ["r²SCAN single point with electric field gradients (24 atoms, 72 k-points): 24 s on 16 vCPUs (AMD EPYC).", "r²SCAN single point (24 atoms, 72 k-points): 32 s on 16 vCPUs (AMD EPYC).", "Together these used 15 vCPU-minutes."]}}